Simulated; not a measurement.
{"material": "amorphous In₄₂Si₃₀Mg₁₄Zn₁₄ oxide", "nominal_atomic_percent": {"In": 16.73, "Mg": 5.58, "O": 60.16, "Si": 11.95, "Zn": 5.58}, "how_its_cells_were_made": "The learned potential PET-MAD-S 1.6 cooled 6 melts of about 100 atoms (starting temperature 3400 to 3800 K) at 75 to 85 K/ps, with its pressure corrected to DFT's, to 45% of their starting temperature, and then to 300 K in a few ps. VASP, in r²SCAN+rVV10 without spin, then relaxed each glass's atoms and volume at 0 K. Springs kept the hot anions from pairing. So fast a quench leaves more disorder than a real glass has, and the composition may really crystallise or unmix.", "cells": 6, "density": {"method": "The volume that VASP's r²SCAN+rVV10 gave after the learned potential's quench.", "known_error": "It was 4% from the measured density (root mean square) in 45 oxide glasses and dense films.", "g_per_cm3": 4.88}, "thermal_conductivity": {"method": "Calculated by the harmonic theory of Allen and Feldman, in r²SCAN+rVV10 without spin, by our plane-wave PAW DFT code. That relaxed each cell's atoms again at its volume, to 0.003 eV/Å, and found its force constants by perturbation theory, at 500 eV and Γ. They were interpolated to 4×4×4 wavevectors, with the long-ranged forces of the Born charges. A mode's diffusivity sums its couplings to the others by the heat flux, and we gave that sum's delta function a Gaussian's standard deviation of 1.1 to 1.2 meV, which is four spacings of the lower half of the modes. The modes have Bose–Einstein statistics, and the structure is frozen at every temperature. Anharmonicity, the long free paths of sound waves, any electrons' heat and a film's interfaces are left out.", "known_error": "It usually reads low, and it failed its check on films. For about 55 bulk oxide glasses at room temperature, it gave a median 0.8 of the measured value, and 0.65 to 1.1 for eight in ten. About a quarter of those were measured as diffusivities, which we multiplied by our own heat capacities. For 19 oxide and nitride films the median was 0.8 too, but that range was 0.5 to 1.6, and it predicted the changes between one laboratory's films no better than assuming none. In–Zn and In–Ga–Zn oxides read 0.45 to 0.75, and no oxide of Hf or Zr could be checked. Other temperatures are nearly unchecked, and the cold values can be much lower still, as Si₃N₄'s was at 100 K.", "numerical_tests": "In tests on three to fourteen oxide cells each, other k-points, a higher cutoff or HSE06 moved the value at 300 K by under 2%. Twice the atoms moved Al₂O₃'s by 2%, and SiO₂'s by −1 ± 8%. VASP's force constants, with our own sum, agreed within 3% in two cells.", "cautions": ["Some of these results are doubtful; see the notes after them."], "at_300_k_w_per_m_k": 0.679, "its_standard_error_over_the_cells": 0.008, "by_cell_at_300_k_w_per_m_k": {"1": 0.698, "2": 0.656, "3": 0.652, "4": 0.68, "5": 0.699, "6": 0.691}, "thermal_diffusivity_at_300_k_mm2_per_s": 0.29, "by_temperature_w_per_m_k": {"100 K": 0.384, "150 K": 0.504, "200 K": 0.584, "250 K": 0.64, "300 K": 0.679, "400 K": 0.73, "500 K": 0.759, "600 K": 0.777}, "notes_on_the_results": {"cautions": ["In cell 6, some interpolated modes away from Γ are imaginary, and are left out."]}}, "minimum_thermal_conductivity": {"method": "Cahill and Pohl's formula, for comparison, with the speeds of sound from Voigt's averages of VASP's r²SCAN+rVV10 elastic constants. For those a learned potential proposed how the ions follow a strain.", "known_error": "For about 75 oxides and nitrides, the value at 300 K was a median 1.0 times the measured one, and 0.7 to 1.6 for eight in ten. Such cells' Young's moduli average about a fifth under the measured ones, so the speeds are probably a tenth low.", "longitudinal_and_transverse_speeds_km_per_s": [5.27, 2.75], "at_300_k_w_per_m_k": 0.98, "at_high_temperature_w_per_m_k": 1.1}, "thermodynamics": {"method": "Our harmonic sums over the same r²SCAN+rVV10 modes of our DFT code, at constant volume.", "known_error": "They weren't checked against measurements. They leave out anharmonicity, expansion, the glass transition and the configurational entropy.", "heat_capacity_j_per_g_k": {"100 K": 0.202, "150 K": 0.3, "200 K": 0.376, "250 K": 0.435, "300 K": 0.48, "400 K": 0.542, "500 K": 0.58, "600 K": 0.604}, "vibrational_entropy_at_300_k_j_per_k_and_mole_of_atoms": 19.0, "zero_point_energy_mev_per_atom": 76.7}, "vibrations": {"method": "Our sums over the same harmonic r²SCAN+rVV10 modes and Allen–Feldman diffusivities of our DFT code, with the cells pooled. A participation ratio is 1 where all atoms share a mode's energy equally.", "known_error": "They weren't checked against measurements. In four cells of various glasses, VASP's wavenumbers agreed within about 5 cm⁻¹ (root mean square). So small a cell describes the lowest band poorly, and overstates a localised mode's participation ratio.", "columns": ["per cent of the modes", "their mean diffusivity in mm²/s", "per cent of the conductivity at 300 K", "their mean participation ratio at Γ", "per cent of the infrared intensity at Γ, by the Born charges of every cell"], "by_wavenumber_per_cm": {"0 to 100": [9.3, 0.529, 23.4, 0.21, 1.1], "100 to 200": [18.3, 0.385, 32.7, 0.34, 5.3], "200 to 300": [14.7, 0.273, 17.3, 0.39, 8.7], "300 to 400": [12.7, 0.202, 9.9, 0.32, 8.7], "400 to 500": [12.1, 0.194, 7.7, 0.3, 14.6], "500 to 600": [11.4, 0.181, 5.8, 0.25, 12.9], "600 to 700": [5.9, 0.1, 1.4, 0.11, 6.1], "700 to 800": [1.9, 0.034, 0.1, 0.06, 3.0], "800 to 900": [4.8, 0.069, 0.4, 0.08, 13.5], "900 to 1000": [5.8, 0.139, 0.9, 0.12, 16.7], "1000 to 1100": [2.8, 0.161, 0.4, 0.08, 8.1], "1100 to 1200": [0.3, 0.054, 0.0, 0.02, 1.4]}}, "dielectric_response": {"method": "Perturbation theory in r²SCAN+rVV10 by our DFT code, on a shifted 2×2×2 mesh, with the ions' part from the harmonic modes at Γ. One soft mode can dominate that part in a cell, so these are medians over every cell.", "known_error": "These weren't themselves checked against measurements. In 356 oxide cells both constants were a median 2% above those of a method in VASP, whose static constant erred by about 25% against measured oxides. That one was 1.6 to 1.8 times too high for five of nine films with much La or Zr, and only 0.4 to 0.6 of the four highest measured constants, those of Nb₂O₅, SrTa₂O₆, LaLuO₃ and a bismuth borate.", "electronic_dielectric_constant": 3.39, "static_dielectric_constant": 11.3, "mean_born_charges_e": {"In": 3.16, "Mg": 2.07, "O": -1.9, "Si": 3.19, "Zn": 2.11}}, "run_times": ["r²SCAN+rVV10 relaxation, perturbation theory with a field and Allen–Feldman sums in our DFT code, 6 runs (96 to 105 atoms): 484 to 571 s each on 16 vCPUs (AMD EPYC)."]}